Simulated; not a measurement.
{"formula": "Ba3SbBO3", "space_group": "P6_3/mmc", "property": "relaxed structure and formation energy", "method": {"name": "r²SCAN+rVV10", "program": "dft", "known_error": "On compounds with a large volume per atom in our tests, it missed measured formation enthalpies by 0.06 eV per atom and volumes by 1.7% on average. Its competing phases and elements may have used any of our builds. Put on one zero, their energies agreed within 0.13 meV per atom in nine of ten, but about one magnetic run in fifty ended in another state."}, "notes": ["A learned potential took the relaxation's first steps, and DFT finished it. No distortion of lower symmetry was looked for, except any that an order of spins or orbitals brings, so the crystal may be unstable against one.", "The values with spin–orbit coupling rest on a further run, with no atom moved. All the others leave it out.", "The hull is built from a list of measured and predicted phases of these elements, in the same method. Most of those were relaxed by a learned potential and then loosely by DFT, which in a few left the potential's cell as it was.", "A label such as Ba1 counts that element's sites, in the structure's order.", "The formation energy is relative to bcc Ba, rhombohedral Sb, α-rhombohedral B and O₂ molecules.", "Our list of phases has no other structure of this formula, so none was compared.", "The gap in r²SCAN+rVV10 is typically 20 to 30% too narrow, by our tests."], "structure": {"cell": {"a": 5.571, "c": 14.535}, "sites": [["Ba", "2b", 0, 0, 0.25], ["Ba", "4f", "1/3", "2/3", 0.6094], ["Sb", "2a", 0, 0, 0], ["B", "2c", "1/3", "2/3", 0.25], ["O", "6h", 0.4774, 0.9548, 0.25]], "relaxed_in": "r²SCAN+rVV10", "before_relaxation": {"source": "a calculated one, made by putting other elements into a structure from the Materials Project or the Crystallography Open Database and relaxing it with the learned potential PET-OMat", "space_group": "P6_3/mmc", "cell": {"a": 5.632, "c": 14.872}, "sites": [["Ba", "2b", 0, 0, 0.25], ["Ba", "4f", "1/3", "2/3", 0.6088], ["Sb", "2a", 0, 0, 0], ["B", "2c", "1/3", "2/3", 0.25], ["O", "6h", 0.477, 0.954, 0.25]]}}, "values": {"formation_energy_eV_per_atom": -2.569, "energy_above_hull_meV_per_atom": 0, "cohesive_energy_eV_per_atom": 5.61, "band_gap_eV": 1.89, "gap_is_direct": false, "least_direct_gap_eV": 1.99, "density_g_per_cm3": 5.04, "volume_Å3_per_atom": 24.42, "magnetic_order": "none", "formation_energy_with_spin_orbit_eV_per_atom": -2.57, "band_gap_with_spin_orbit_eV": 1.85, "least_direct_gap_with_spin_orbit_eV": 1.92, "dimensions_of_bonding": 3, "is_polar": false, "nearest_neighbours_Å": {"B–O": 1.39, "Ba–O": 2.74, "Ba–Sb": 3.59}, "neighbours": {"Ba1": "6 O at 2.79 Å and 2 Sb at 3.63 Å", "Ba2": "3 O at 2.74 Å and 3 Sb at 3.59 Å", "Sb": "8 Ba (6 at 3.59 and 2 at 3.63 Å)", "B": "3 O at 1.39 Å", "O": "1 B at 1.39 Å and 4 Ba (2 at 2.74 and 2 at 2.79 Å)"}, "shortest_distances_of_other_pairs_Å": {"Ba–Ba": 3.81}, "lowest_mixture_of_other_formulas": [{"formula": "Ba3(BO3)2", "space_group": "C2/c", "share_of_atoms": 0.633, "formation_energy_eV_per_atom": -3.074, "structure_is_from": "our own calculations"}, {"formula": "Ba4Sb2O", "space_group": "I4mm", "share_of_atoms": 0.207, "formation_energy_eV_per_atom": -1.814, "structure_is_by_analogy": true}, {"formula": "Ba5Sb4", "space_group": "Cmce", "share_of_atoms": 0.148, "formation_energy_eV_per_atom": -1.316, "structure_is_from": "the Materials Project"}, {"formula": "BaB6", "space_group": "Pm-3m", "share_of_atoms": 0.011, "formation_energy_eV_per_atom": -0.515, "structure_is_from": "the Materials Project"}], "energy_above_that_mixture_meV_per_atom": -47}, "notes_on_the_results": {"notes": ["Through its 6 O, Ba1 shares edges with 6 Ba and 3 B, and corners with 6 Ba (Ba–O–Ba 171°). Through its 3 O, Ba2 shares a face with 1 Ba, edges with 3 Ba, and corners with 3 B. Through its 3 O, B shares edges with 3 Ba, and corners with 6 Ba. That count leaves out Sb.", "The relaxed crystal is itself among the listed phases, one from our own calculations.", "No moments survive from a start with parallel spins.", "The band gap is indirect, from K to Γ. The least direct gap lies at M."]}, "run_times": {"relaxation_and_ground_state": ["The learned potential PET-MAD, first guess at the structure, which DFT may not use (16 atoms): 11 s on 4 vCPUs (AMD EPYC).", "r²SCAN+rVV10 single point, 3 runs (16 atoms): from 9 s (32 k-points, spin-polarised) to 15 s (147 k-points) on 4 vCPUs (Intel Xeon), summing to 36 s.", "r²SCAN+rVV10 relaxation (16 atoms, 32 k-points, 5 steps): 15 s on 4 vCPUs (AMD EPYC 9R45).", "r²SCAN+rVV10 single point with band energies, 2 runs (16 atoms, 32 k-points): 13 s (bands at 17 k-points) and 20 s (bands at 39 k-points) on 4 vCPUs.", "r²SCAN+rVV10+SOC single point with band energies (16 atoms, 32 k-points, bands at 8 k-points): 10 s on 16 vCPUs (AMD EPYC).", "Together these used 9.0 vCPU-minutes."]}}